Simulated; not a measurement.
{"formula": "POCl2F", "space_group": "P2_1/c", "property": "orbital make-up of the electronic states", "method": {"name": "r²SCAN+rVV10, with Löwdin's projections of the states", "program": "our DFT code", "known_error": "In our tests on 61 crystals, our DFT code and VASP agreed within 0.05 eV on a centre and 1 point on a share nine times in ten, but another choice of orbitals often changes a share by 10 to 60% of itself, and typically moves a centre by 0.1 eV, or by 0.3 for an early metal's d and 0.7 for a metal's p."}, "notes": ["Our DFT code projects the states on free atoms' orbitals, made orthogonal by Löwdin's method, and our own script averages over energy, so counts and shares are approximate.", "A shell's centre is the mean energy of the middle 80% of its filled states, over all its element's atoms, and its marks are the means around their 10% and 90% points. Its count includes its share of the bonds, so a formally empty shell has one too.", "What a shell has below the lowest energy that is counted, as in the 2s bands of N, O and F, is left out, so its count can be short.", "Energies are from the valence-band top, and states are counted down to −12 eV. A shell may have gaps between its marks, so its centre is a mean and needn't be a level. Weight in a distant band can pull a mark far out, and the centre too.", "The shares of the highest filled and the lowest empty state are means over any states that are degenerate with them. Those within 0.3 eV can differ, since a flatter band nearby can outweigh that state.", "The remaining notes are on the crystal's structure and ground state.", "In a crystal of molecules, the gap in r²SCAN+rVV10 was typically 35 to 45% narrower than by G₀W₀ in our tests."], "caution": "Some of these results are doubtful; see the notes after them.", "values": {"filled_shells": {"P 3p": {"electrons_per_atom": 1.3, "centre_eV": -4.64, "lower_mark_eV": -6.3, "upper_mark_eV": -1.5}, "O 2p": {"electrons_per_atom": 4.9, "centre_eV": -1.38, "lower_mark_eV": -4.0, "upper_mark_eV": -0.1}, "Cl 3p": {"electrons_per_atom": 5.2, "centre_eV": -1.82, "lower_mark_eV": -5.2, "upper_mark_eV": -0.3}, "F 2p": {"electrons_per_atom": 5.5, "centre_eV": -5.01, "lower_mark_eV": -8.1, "upper_mark_eV": -2.7}}, "shares_within_0.3_eV_of_the_valence_band_top_percent": {"Cl 3p": 49, "O 2p": 48, "P 3p": 1, "F 2p": 1, "the rest": 1}, "shares_within_0.3_eV_of_the_conduction_band_bottom_percent": {"Cl 3p": 32, "O 2p": 5, "P 3p": 5, "F 2p": 3, "the rest": 54}, "shares_of_the_highest_filled_state_percent": {"Cl 3p": 50, "O 2p": 48, "P 3p": 1, "the rest": 1}, "shares_of_the_lowest_empty_state_percent": {"Cl 3p": 29, "O 2p": 5, "F 2p": 4, "P 3p": 2, "the rest": 60}}, "structure": {"cell": {"a": 9.22, "b": 5.54, "c": 8.951, "beta": 115.46}, "sites": [["P", "4e", 0.2214, 0.1399, 0.0564], ["O", "4e", 0.2075, 0.0389, 0.1998], ["Cl", "4e", 0.1997, 0.5975, 0.3833], ["Cl", "4e", 0.4245, 0.1823, 0.608], ["F", "4e", 0.0931, 0.1688, 0.463]], "relaxed_in": "r²SCAN+rVV10", "starting_structure": "a calculated one from the Materials Project"}, "ground_state": {"method": "r²SCAN+rVV10", "program": "our DFT code", "energy_above_hull_meV_per_atom": 11, "magnetic_order": "none"}, "notes_on_the_results": {"notes": ["The rest of the states lies in shells that aren't named, such as most elements' outer s, or in no orbital, as between the atoms. At the conduction-band bottom it is so large that the named shells are a poor description."]}, "run_times": {"this_property": ["Our DFT code, r²SCAN+rVV10 single point with density of states (20 atoms, 45 k-points, 490-point k-mesh for the density of states): 37 s on 16 vCPUs (AMD EPYC)."]}}